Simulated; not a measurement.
{"title": "GeH₄(g) → GeH₃* + H*, at the two atoms of one dimer (bare Si and bare Si) on Si(001)-2×1, with one Ge atom just under the site", "sort": "dissociative adsorption", "process": "epitaxy on Si from the vapour, or its doping, pretreatment or contamination", "equation": "GeH₄(g) → GeH₃* + H*", "surface": "Si(001)-2×1, with one Ge atom just under the site: rows of dimers, eight to a cell. It is clean. The site is the two atoms of one dimer (Si and Si), which are bare. In the equation, * marks a group on the surface.", "molecules": ["germane"], "series": [{"series": "dissociative adsorption, as a guest atom changes (reaction: GeH₄(g) → GeH₃* + H*; crystal: Si; face: (001)-2×1; cover of the other sites: none; at the two atoms of one dimer (bare Si and bare Si))", "what_changes": "a guest atom", "here": "with one Ge atom just under the site"}, {"series": "dissociative adsorption, as the reaction changes (crystal: Si; face: (001)-2×1; cover of the other sites: none; a guest atom: with one Ge atom just under the site; at the two atoms of one dimer (bare Si and bare Si))", "what_changes": "the reaction", "here": "GeH₄(g) → GeH₃* + H*"}], "method": {"slab": "The slab has 7 atomic layers, and was built at the bulk's r²SCAN+rVV10 lattice constants. Its lowest two layers are held, as is the underside's ending of H. The top's reconstruction and cover were chosen, and weren't tested against others. For this record DFT relaxed all but the 64 held atoms of the slab's 144 (GeSi₁₁₁H₃₂), in a periodic cell of 15.37 by 15.37 Å at 90° (2.36 nm²) that is 25 Å high.", "dft": "Plane-wave PAW DFT in our DFT code, with a cutoff of 510 eV (around which the plane waves fade out), the single k-point (0.25, 0.25), Gaussian smearing of 0.02 eV and a dipole correction. Each gas is one molecule in a box, at the same cutoff. Structures were converged on r²SCAN+rVV10's own forces, to 0.03 eV/Å unless a doubt says otherwise, by our optimiser, in which a learned potential only chooses the next point. Each energy is then a single point with a search for lower electronic states, magnetic ones included. The values in HSE06-D3(BJ), rev-vdW-DF2 and RPBE are such single points on r²SCAN+rVV10's structures, and not those methods' own minima or saddles. RPBE has no dispersion term, so can put a state that dispersion binds, as it does a large adsorbed molecule, far too high.", "search": "Paths were searched with the potential PET-MAD (PET-MAD-S 1.6, learned from r²SCAN without spin), with D3(BJ) added. From 2 choices of reacting atoms it relaxed 199 poses with the bonds half made, tried to climb from 13 of them to saddles, and drove the bonds from 20 other starts, and found 14 paths, repeats included. Some of those tries were on this slab with its other bare atoms of group IV capped by H, since the potential can let them catch the fragments. A saddle from there was only a first guess on the bare slab. 2 of the lowest paths were then tried in DFT. The record gives one that runs downhill from the gas if there is one, and otherwise the lowest, preferring those without side reactions. Each saddle has a negative curvature in DFT, and was followed down on both sides. A lower path, or another reaction altogether, may exist. Any barrier between the gas and the path's start wasn't searched for in DFT.", "zero_point_terms": "They are harmonic, from the vibrations of 11 atoms at and around the reacting bonds, with all the others held. Each is for r²SCAN+rVV10's own states, and needn't suit a method whose value is between others.", "warnings": "The optimiser's points go through the program's interface for dynamics, which can warn of a trajectory's energy whenever the search jumps to an unrelated structure. A real change of electronic state at a given structure shows against its single point, and is then listed as a doubt."}, "known_errors": ["This sort of step missed our check against measurements. Against 3 measured activation energies of hydrides' and HCl's sticking on Si(001) and Ge(001), with zero-point terms added and the lowest of our mechanisms for each, r²SCAN+rVV10 was off by 0.33 eV on average (98% of their mean size), and too low in each. On the same structures the error was 0.26 eV (77%) in HSE06-D3(BJ), 0.21 eV (62%) in rev-vdW-DF2, 0.19 eV (57%) in RPBE. An apparent activation energy of sticking is only a rough measure of the saddle's energy from the gas.", "In 94 random steps of this kind, a second search with two to four times the tries found a path more than 0.1 eV lower, or one with no barrier, in 6, where barriers averaged 1.0 eV. Six slower ones hadn't ended, and neither search can find a mechanism that wasn't among its routes.", "On our structures, mostly of non-metals, VASP's single points repeated 133 of r²SCAN+rVV10's barriers to 0.008 eV on average (1% of their mean size), and 159 reaction energies to 0.012 eV (1%). A finer k-mesh moved such values by under 0.01 eV on average (under 1%), and by 0.17 eV at most.", "Energies are electronic ones, extrapolated to no smearing, with no zero-point, thermal or entropy terms and no spin–orbit coupling. They hold for this slab and coverage, and the slab's size wasn't varied for this case."], "reacting_bonds": {"site_and_mechanism": "GeH₃ goes to a surface Si atom and H to the other", "bonds_to_form": ["Ge145–Si11", "H146–Si12"], "bonds_to_break": ["Ge145–H146"]}, "outcome": "One saddle was found on the path.", "values": [{"quantity": "barrier", "definition": "The energy of the saddle less that of the path's start.", "eV": {"r²SCAN+rVV10": 0.32, "HSE06-D3(BJ)": 0.33, "rev-vdW-DF2": 0.35, "RPBE": 0.34}, "agreement": "The slab's 3 methods with dispersion span 0.03 eV, or 9% of r²SCAN+rVV10's value.", "zero_point_term_to_add_eV": {"r²SCAN+rVV10": -0.03}}, {"quantity": "saddle's energy from the gas", "definition": "The energy of the saddle less that of the reactants apart. It's negative where the saddle lies below the gas's level.", "eV": {"r²SCAN+rVV10": -0.15, "HSE06-D3(BJ)": -0.22, "rev-vdW-DF2": -0.07, "RPBE": 0.29}, "agreement": "The slab's 3 methods with dispersion agree on the sign, and span 0.15 eV, or 100% of r²SCAN+rVV10's value. RPBE, without dispersion, has the opposite sign to r²SCAN+rVV10.", "zero_point_term_to_add_eV": {"r²SCAN+rVV10": 0.0}}, {"quantity": "reverse barrier", "definition": "The energy of the saddle less that of the path's end.", "eV": {"r²SCAN+rVV10": 2.28, "HSE06-D3(BJ)": 2.25, "rev-vdW-DF2": 2.11, "RPBE": 2.1}, "agreement": "The slab's 3 methods with dispersion span 0.17 eV, or 7% of r²SCAN+rVV10's value.", "zero_point_term_to_add_eV": {"r²SCAN+rVV10": -0.05}}, {"quantity": "adsorption energy", "definition": "The energy of the path's start less that of the reactants apart. It's negative where the gas binds, before it reacts. Only places near the reacting sites were searched.", "eV": {"r²SCAN+rVV10": -0.46, "HSE06-D3(BJ)": -0.55, "rev-vdW-DF2": -0.41, "RPBE": -0.05}, "agreement": "The slab's 3 methods with dispersion agree on the sign, and span 0.14 eV, or 30% of r²SCAN+rVV10's value. RPBE, without dispersion, has the same sign as r²SCAN+rVV10.", "zero_point_term_to_add_eV": {"r²SCAN+rVV10": 0.03}}, {"quantity": "reaction energy", "definition": "The energy of the path's end less that of the reactants apart. It's negative where the step releases energy. The product is the minimum in which this path ends, and may not be the lowest.", "eV": {"r²SCAN+rVV10": -2.42, "HSE06-D3(BJ)": -2.47, "rev-vdW-DF2": -2.18, "RPBE": -1.81}, "agreement": "The slab's 3 methods with dispersion agree on the sign, and span 0.29 eV, or 12% of r²SCAN+rVV10's value. RPBE, without dispersion, has the same sign as r²SCAN+rVV10.", "zero_point_term_to_add_eV": {"r²SCAN+rVV10": 0.06}}], "rate_constants": {"about": "log₁₀ of rates in s⁻¹ over one saddle at one site, by harmonic transition-state theory. Each takes its method's energies, and r²SCAN+rVV10's quantum vibrations of the atoms that the zero-point terms cover, with those under 50 cm⁻¹ raised to that. The spread is that of the methods with dispersion. It isn't the whole error, since tunnelling, other paths, anharmonic motion and the other atoms' entropy are left out. None is given where a barrier is too low for the theory, or from a molecule that the method binds by under 3kT. They haven't been checked against measurements, and aren't rates of growth or etching.", "tables": [{"of": "From the gas over the saddle. It's for a free site and an ideal gas at 1 Torr, and holds while adsorbed molecules mostly desorb again. None is given where they would mostly fill the site.", "rates": [{"celsius": 400, "log10_per_second": {"r²SCAN+rVV10": 3.5, "HSE06-D3(BJ)": 4.0, "rev-vdW-DF2": 2.9, "RPBE": 0.2}, "spread_in_decades": 1.1}, {"celsius": 600, "log10_per_second": {"r²SCAN+rVV10": 3.4, "HSE06-D3(BJ)": 3.8, "rev-vdW-DF2": 2.9, "RPBE": 0.8}, "spread_in_decades": 0.9}, {"celsius": 800, "log10_per_second": {"r²SCAN+rVV10": 3.4, "HSE06-D3(BJ)": 3.7, "rev-vdW-DF2": 3.0, "RPBE": 1.3}, "spread_in_decades": 0.7}, {"celsius": 1000, "log10_per_second": {"r²SCAN+rVV10": 3.4, "HSE06-D3(BJ)": 3.7, "rev-vdW-DF2": 3.1, "RPBE": 1.6}, "spread_in_decades": 0.6}]}, {"of": "From the path's start over the saddle. The molecule can desorb instead, so this doesn't rank gases by how readily they react.", "rates": [{"celsius": 400, "log10_per_second": {"r²SCAN+rVV10": 9.9, "HSE06-D3(BJ)": 9.8, "rev-vdW-DF2": 9.6, "RPBE": null}, "spread_in_decades": 0.3}, {"celsius": 600, "log10_per_second": {"r²SCAN+rVV10": 10.4, "HSE06-D3(BJ)": 10.3, "rev-vdW-DF2": 10.2, "RPBE": null}, "spread_in_decades": 0.2}, {"celsius": 800, "log10_per_second": {"r²SCAN+rVV10": 10.7, "HSE06-D3(BJ)": 10.6, "rev-vdW-DF2": 10.6, "RPBE": null}, "spread_in_decades": 0.1}, {"celsius": 1000, "log10_per_second": {"r²SCAN+rVV10": 10.9, "HSE06-D3(BJ)": 10.9, "rev-vdW-DF2": 10.8, "RPBE": null}, "spread_in_decades": 0.1}]}, {"of": "Backwards from the path's end over the saddle.", "rates": [{"celsius": 400, "log10_per_second": {"r²SCAN+rVV10": -3.9, "HSE06-D3(BJ)": -3.7, "rev-vdW-DF2": -2.7, "RPBE": -2.6}, "spread_in_decades": 1.2}, {"celsius": 600, "log10_per_second": {"r²SCAN+rVV10": -0.1, "HSE06-D3(BJ)": 0.1, "rev-vdW-DF2": 0.9, "RPBE": 1.0}, "spread_in_decades": 1.0}, {"celsius": 800, "log10_per_second": {"r²SCAN+rVV10": 2.3, "HSE06-D3(BJ)": 2.5, "rev-vdW-DF2": 3.1, "RPBE": 3.2}, "spread_in_decades": 0.8}, {"celsius": 1000, "log10_per_second": {"r²SCAN+rVV10": 4.0, "HSE06-D3(BJ)": 4.1, "rev-vdW-DF2": 4.7, "RPBE": 4.7}, "spread_in_decades": 0.7}]}]}, "notes": ["HSE06-D3(BJ)'s values are less sure, since the program warned of the surface before the step, the path's start, the saddle and the path's end (dispersion reference change)."], "states": {"about": "All of these are r²SCAN+rVV10's, unless a key names another method. An atom's number is its place in the cell, and a bonded neighbour is any atom within about 1.3 times the sum of the covalent radii, which at a saddle can be a mere contact. Energies count from the surface before the step, with any arriving gas far away. An imaginary wavenumber is from DFT's curvature along a direction that the optimiser's model gave, so its size is a lower limit. Stiff vibrations are the harmonic ones above 1300 cm⁻¹, of the atoms around the reacting bonds alone. Bader's charges are left out where their basins were doubtful, and on a slab with covalent bonds between like atoms, where their signs can mislead. Löwdin's are on another scale, and are too positive by the electrons that their orbitals miss, as their mean shows. A slab's gap and edges are those of the whole thin slab at its k-points, surface states and underside included, so they aren't the material's own. Those points omit Γ, so they can overstate even the slab's gap, and serve only to compare states. Where a molecule has no bound empty level, its LUMO is a state of its box. The dipole is the whole cell's, and is positive where its positive end is on top.", "in_order": [{"state": "the surface before the step", "is": "a minimum", "bonded_neighbours_Å": {"Si11": "Si12 2.34, Si27 2.39, Ge23 2.44", "Si12": "Si28 2.33, Si24 2.34, Si11 2.34"}, "loewdin_charges_e": {"Si11": -0.09, "Si12": 0.24, "mean of all atoms": 0.04}, "gap_eV": {"r²SCAN+rVV10": 0.59, "HSE06-D3(BJ)": 0.97}, "band_edges_from_the_vacuum_eV": {"r²SCAN+rVV10": {"highest_filled": -5.35, "lowest_empty": -4.76}, "HSE06-D3(BJ)": {"highest_filled": -5.51, "lowest_empty": -4.54}}, "dipole_e_Å": -0.33}, {"state": "the arriving gas", "is": "a molecule of GeH₄", "lengths_Å": {"Ge145–H146": 1.52}, "stiff_vibrations_per_cm": [2165, 2175, 2176, 2176], "bonded_neighbours_Å": {"Ge145": "H146 1.52, H149 1.52, H148 1.52, H147 1.52", "H146": "Ge145 1.52"}, "loewdin_charges_e": {"Ge145": 0.39, "H146": -0.04, "mean of all atoms": 0.04}, "homo_lumo_gap_eV": {"r²SCAN+rVV10": 8.5, "HSE06-D3(BJ)": 8.66}}, {"state": "the path's start", "is": "a minimum", "energy_eV": -0.46, "lengths_Å": {"Ge145–Si11": 3.79, "H146–Si12": 1.78, "Ge145–H146": 1.61}, "stiff_vibrations_per_cm": [1757, 2161, 2209, 2224], "bonded_neighbours_Å": {"Si11": "Si27 2.40, Si12 2.40, Ge23 2.44", "Si12": "H146 1.78, Si28 2.35, Si24 2.36, Si11 2.40", "Ge145": "H147 1.51, H148 1.51, H149 1.52, H146 1.61", "H146": "Ge145 1.61, Si12 1.78"}, "loewdin_charges_e": {"Si11": -0.15, "Si12": 0.23, "Ge145": 0.52, "H146": -0.07, "mean of all atoms": 0.04}, "gap_eV": {"r²SCAN+rVV10": 0.62, "HSE06-D3(BJ)": 1.0}, "dipole_e_Å": 0.14}, {"state": "the saddle", "is": "a saddle", "energy_eV": -0.15, "lengths_Å": {"Ge145–Si11": 2.97, "H146–Si12": 1.6, "Ge145–H146": 1.82}, "angles_deg": {"H146–Ge145–Si11": 75, "Ge145–H146–Si12": 122}, "imaginary_wavenumber_per_cm": 205, "stiff_vibrations_per_cm": [1688, 2079, 2148, 2191], "bonded_neighbours_Å": {"Si11": "Si27 2.37, Si12 2.40, Ge23 2.42, Ge145 2.97", "Si12": "H146 1.60, Si28 2.35, Si24 2.36, Si11 2.40, Ge145 2.99", "Ge145": "H147 1.52, H148 1.52, H149 1.54, H146 1.82, Si11 2.97, Si12 2.99", "H146": "Si12 1.60, Ge145 1.82"}, "loewdin_charges_e": {"Si11": -0.14, "Si12": 0.21, "Ge145": 0.5, "H146": -0.05, "mean of all atoms": 0.04}, "gap_eV": {"r²SCAN+rVV10": 0.62, "HSE06-D3(BJ)": 0.99}, "dipole_e_Å": 0.05}, {"state": "the path's end", "is": "a minimum", "energy_eV": -2.42, "lengths_Å": {"Ge145–Si11": 2.37, "H146–Si12": 1.49, "Ge145–H146": 4.02}, "stiff_vibrations_per_cm": [2109, 2131, 2141, 2158], "bonded_neighbours_Å": {"Si11": "Si27 2.36, Si12 2.40, Ge145 2.37, Ge23 2.40", "Si12": "H146 1.49, Si28 2.36, Si24 2.37, Si11 2.40", "Ge145": "H148 1.52, H149 1.53, H147 1.53, Si11 2.37", "H146": "Si12 1.49"}, "loewdin_charges_e": {"Si11": 0.09, "Si12": 0.15, "Ge145": 0.27, "H146": -0.04, "mean of all atoms": 0.04}, "gap_eV": {"r²SCAN+rVV10": 0.65, "HSE06-D3(BJ)": 1.03}, "dipole_e_Å": -0.23}]}, "structures": {"about": "Positions in Å of the reacting groups and the atoms that hold them, with the vacuum along +z. The slab is periodic in its plane, so two bonded atoms may be printed a cell apart. The minima and saddles are r²SCAN+rVV10's.", "the path's start": "Si11 8.32 7.73 15.35; Si12 10.63 7.70 14.69; Ge23 7.77 5.89 13.84; Si24 11.41 5.67 13.78; Si27 7.81 9.50 13.81; Si28 11.42 9.71 13.77; Ge145 11.24 7.69 17.76; H146 11.58 7.70 16.19; H147 10.47 8.96 18.02; H148 10.46 6.42 18.00; H149 12.64 7.68 18.37", "the saddle": "Si11 8.38 7.73 15.21; Si12 10.73 7.70 14.75; Ge23 7.76 5.84 13.82; Si24 11.42 5.66 13.78; Si27 7.79 9.54 13.79; Si28 11.43 9.72 13.77; Ge145 10.05 7.69 17.66; H146 11.23 7.72 16.27; H147 9.31 8.97 17.98; H148 9.38 6.36 17.92; H149 11.39 7.72 18.41", "the path's end": "Si11 8.48 7.73 15.04; Si12 10.88 7.69 14.98; Ge23 7.78 5.80 13.79; Si24 11.41 5.71 13.80; Si27 7.81 9.58 13.75; Si28 11.42 9.66 13.79; Ge145 7.46 7.77 17.18; H146 11.40 7.70 16.38; H147 5.94 7.77 17.00; H148 7.86 6.55 18.00; H149 7.86 9.04 17.93"}, "run_times": ["relaxations with the learned potential PET-MAD and D3(BJ) (144 atoms): 29 s on 8 vCPUs (Intel Xeon).", "r²SCAN+rVV10 relaxation in our DFT code, with the learned potential PET-MAD choosing the steps, 3 runs (144 to 149 atoms): 48 to 184 s each on 16 vCPUs (AMD EPYC, Intel Xeon).", "r²SCAN+rVV10 single point in our DFT code, with a search for lower electronic states, 6 runs (144 to 149 atoms): 122 to 199 s each on 16 vCPUs (AMD EPYC).", "search for the step's paths with the learned potential PET-MAD and D3(BJ), 2 runs (149 to 163 atoms): 2,022 to 2,988 s each on 16 vCPUs (AMD EPYC, Intel Xeon).", "r²SCAN+rVV10 relaxation of a molecule in our DFT code, with the learned potential PET-MAD choosing the steps (5 atoms): 18 s on 8 vCPUs (AMD EPYC).", "r²SCAN+rVV10 single point of a molecule in our DFT code, with a search for lower electronic states (5 atoms): 19 s on 8 vCPUs (AMD EPYC).", "r²SCAN+rVV10 search for saddles and their ends in our DFT code, with the learned potential PET-MAD choosing the steps (149 atoms): 1,329 s on 16 vCPUs (Intel Xeon).", "rev-vdW-DF2 single point of a molecule in our DFT code, with a search for lower electronic states (5 atoms): 11 s on 8 vCPUs (AMD EPYC).", "RPBE single point of a molecule in our DFT code, with a search for lower electronic states (5 atoms): 6 s on 8 vCPUs (AMD EPYC).", "HSE06-D3(BJ) single point of a molecule in our DFT code, with a search for lower electronic states (5 atoms): 16 s on 8 vCPUs (AMD EPYC).", "rev-vdW-DF2 single point in our DFT code, with a search for lower electronic states (144 atoms): 57 s on 16 vCPUs (AMD EPYC).", "RPBE single point in our DFT code, with a search for lower electronic states (144 atoms): 42 s on 16 vCPUs (AMD EPYC).", "HSE06-D3(BJ) single point in our DFT code, with a search for lower electronic states (144 atoms): 24 s on one H200.", "rev-vdW-DF2 single points on 3 structures in our DFT code, with a search for lower electronic states (149 atoms): 304 s on 16 vCPUs (AMD EPYC).", "RPBE single points on 3 structures in our DFT code, with a search for lower electronic states (149 atoms): 197 s on 16 vCPUs (AMD EPYC).", "HSE06-D3(BJ) single points on 3 structures in our DFT code, with a search for lower electronic states (149 atoms): 57 s on one H200.", "r²SCAN+rVV10 force constants by finite differences in our DFT code, 4 runs (144 to 149 atoms): 420 to 950 s each on 16 vCPUs (AMD EPYC).", "r²SCAN+rVV10 force constants by finite differences in our DFT code (5 atoms): 53 s on 8 vCPUs (AMD EPYC)."]}